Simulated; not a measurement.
{"material": "amorphous Hf₀.₉Sc₀.₁O₁.₉₅ on InSb", "family": "amorphous insulators on silicon, germanium and other cubic channels", "design": {"channel": "InSb", "host": "Hf", "guest": "Sc", "share": 0.1, "nitrogen": 0}, "what": "one cell of amorphous Hf₀.₉Sc₀.₁O₁.₉₅", "formula": "Hf32Sc4O70", "method": "Quenched from the melt with the learned potential PET-MAD, which also gave the vibrations, and relaxed with its cell in r²SCAN (our DFT code). The gap with vibrations is from one snapshot, so its difference from the gap at rest is noisy. A gap is at Γ. It passes over one filled level for every 20 anions, and up to as many empty ones that are spread over fewer than ten atoms. The optical permittivity is from r²SCAN in VASP.", "check_against_measurements": {"summary": "This method failed its check, against internal photoemission from one group on 12 channels and photoemission from seven groups on silicon. Between channels, a change in the insulator's conduction edge over the channel's valence edge was 0.68 eV off (root mean square), where 0.5 was allowed and predicting no change gives 0.70. A change of insulator was 0.69 eV off for electrons, against 0.64, and 0.87 for holes, against 0.92. Without silica, both were about twice as far off as predicting no change. Against internal photoemission, the conduction edges of insulators other than silica lay 0.5 eV too low on silicon, on average, and 0.5 eV too high on germanium. Barriers for holes were 0.7 eV too high on average, and Al₂O₃'s and HfO₂'s on silicon 0.9 to 2.3 eV too high. Nine of the alloy channels weren't compared, SiGe among them. The channel's gap, which the barrier for electrons subtracts, is unchecked, as are the density, the permittivity and the bonds.", "properties": {}}, "caveats": ["By our own rule, a cell is partly crystallised if its cations' strongest Bragg peak is over half a perfect crystal's. Glassy ones have 0.15 to 0.4 of it, and some lie between.", "The hybrid's gaps of these glasses can miss those of real films by about 2 eV either way. Silica's is 9.9 eV against a measured 8.9 (Afanas'ev and Stesmans, 2000)."], "quench_ps": 13.8, "partly_crystallised": false, "density_g_cm3": 8.221, "optical_permittivity_zz": 3.975, "gap_ev": {"r2scan": 4.577, "hse06": 5.692, "dielectric_dependent_pbe0": 6.465, "dielectric_dependent_pbe0_with_vibrations": 6.257}, "cations": {"Hf": {"anions_around": 6.281, "median_bond_angstrom": 2.098}, "Sc": {"anions_around": 6.0, "median_bond_angstrom": 2.099}}, "largest_force_left_ev_angstrom": 0.038, "structure_from_learned_potential": {"lattice_angstrom": [[11.216, 0.0, 0.0], [0.0, 11.216, 0.0], [0.0, 0.0, 11.216]], "sites_fractional": [["O", 0.6188, 0.3981, 0.8732], ["Hf", 0.7708, 0.7567, 0.9051], ["Hf", 0.6539, 0.0639, 0.4927], ["Sc", 0.1097, 0.0865, 0.5523], ["Hf", 0.9393, 0.2206, 0.0682], ["Hf", 0.6012, 0.3282, 0.0731], ["O", 0.4295, 0.5111, 0.7024], ["O", 0.2895, 0.7883, 0.8541], ["O", 0.0615, 0.9276, 0.4482], ["O", 0.0502, 0.2781, 0.5023], ["O", 0.9796, 0.4216, 0.775], ["O", 0.5455, 0.1997, 0.1935], ["O", 0.8385, 0.0756, 0.0912], ["Hf", 0.124, 0.8673, 0.8229], ["O", 0.9525, 0.2645, 0.2339], ["Hf", 0.8056, 0.6091, 0.5613], ["Hf", 0.6381, 0.7659, 0.381], ["Hf", 0.8821, 0.0122, 0.7349], ["Hf", 0.5657, 0.5596, 0.8024], ["Hf", 0.337, 0.0827, 0.738], ["O", 0.5212, 0.7336, 0.746], ["O", 0.2234, 0.02, 0.8611], ["O", 0.6731, 0.058, 0.676], ["O", 0.9749, 0.6659, 0.5129], ["O", 0.1728, 0.5596, 0.9206], ["Hf", 0.2728, 0.4326, 0.188], ["Hf", 0.8839, 0.9261, 0.3876], ["O", 0.6955, 0.7657, 0.5581], ["O", 0.7832, 0.3087, 0.7398], ["Sc", 0.2098, 0.1543, 0.9886], ["O", 0.954, 0.7287, 0.1477], ["O", 0.8011, 0.8632, 0.0373], ["O", 0.4803, 0.2101, 0.7186], ["O", 0.0762, 0.0785, 0.091], ["O", 0.4083, 0.7668, 0.0848], ["Hf", 0.6174, 0.8758, 0.6968], ["O", 0.6142, 0.6785, 0.9494], ["Hf", 0.6464, 0.2068, 0.796], ["Hf", 0.4581, 0.8083, 0.9107], ["O", 0.4857, 0.0962, 0.3909], ["O", 0.7772, 0.0919, 0.8606], ["O", 0.4645, 0.7729, 0.3725], ["O", 0.8705, 0.4397, 0.5204], ["Hf", 0.2758, 0.6151, 0.7821], ["Hf", 0.729, 0.5287, 0.2534], ["O", 0.5297, 0.9324, 0.548], ["O", 0.8604, 0.606, 0.9365], ["O", 0.6718, 0.5005, 0.0833], ["O", 0.0365, 0.7725, 0.946], ["Hf", 0.031, 0.6098, 0.0262], ["O", 0.1449, 0.6, 0.1704], ["O", 0.3512, 0.3068, 0.2867], ["O", 0.2089, 0.3402, 0.0513], ["O", 0.1536, 0.418, 0.3307], ["O", 0.5537, 0.9612, 0.1109], ["O", 0.787, 0.3072, 0.01], ["O", 0.9714, 0.9669, 0.2447], ["Hf", 0.975, 0.9114, 0.0671], ["O", 0.6565, 0.2351, 0.4752], ["Hf", 0.3579, 0.3428, 0.6783], ["Hf", 0.5038, 0.5999, 0.0919], ["O", 0.6332, 0.3846, 0.2716], ["O", 0.692, 0.5849, 0.4247], ["O", 0.7995, 0.8419, 0.7483], ["Hf", 0.9343, 0.3198, 0.6389], ["O", 0.1578, 0.8578, 0.1441], ["O", 0.2486, 0.2119, 0.6102], ["O", 0.2975, 0.0888, 0.1383], ["O", 0.9793, 0.9715, 0.8863], ["O", 0.406, 0.3469, 0.5032], ["O", 0.2914, 0.7559, 0.5616], ["Hf", 0.1124, 0.778, 0.5518], ["Hf", 0.2797, 0.7473, 0.2223], ["Hf", 0.134, 0.3795, 0.8819], ["O", 0.9827, 0.1492, 0.6785], ["O", 0.8375, 0.0258, 0.5285], ["O", 0.4536, 0.9568, 0.7846], ["O", 0.6263, 0.6736, 0.2204], ["O", 0.214, 0.4477, 0.7252], ["O", 0.2828, 0.251, 0.8392], ["O", 0.4496, 0.423, 0.0838], ["O", 0.7384, 0.5712, 0.7299], ["O", 0.6307, 0.8923, 0.8885], ["O", 0.0507, 0.2248, 0.9217], ["Hf", 0.4504, 0.0499, 0.216], ["Hf", 0.8277, 0.4338, 0.8854], ["Hf", 0.3718, 0.8864, 0.4802], ["Sc", 0.238, 0.2886, 0.4314], ["O", 0.2685, 0.9907, 0.5975], ["O", 0.9832, 0.4317, 0.0024], ["O", 0.0431, 0.9165, 0.668], ["O", 0.9077, 0.5174, 0.2779], ["O", 0.3136, 0.9239, 0.3054], ["O", 0.8456, 0.7576, 0.3533], ["Hf", 0.1558, 0.0152, 0.2463], ["Hf", 0.5193, 0.2821, 0.3698], ["O", 0.3705, 0.5856, 0.2204], ["O", 0.6969, 0.9424, 0.3578], ["Hf", 0.6906, 0.0203, 0.0113], ["O", 0.1281, 0.7066, 0.72], ["Hf", 0.0036, 0.6667, 0.304], ["Sc", 0.9837, 0.3706, 0.3624], ["O", 0.161, 0.7266, 0.3681], ["O", 0.5879, 0.1733, 0.9635], ["O", 0.4183, 0.6048, 0.9141], ["O", 0.1811, 0.1265, 0.3828]]}, "structure_after_r2scan": {"lattice_angstrom": [[11.028, 0.175, 0.311], [0.175, 11.34, -0.096], [0.311, -0.096, 11.337]], "sites_fractional": [["O", 0.6224, 0.4069, 0.8796], ["Hf", 0.7689, 0.7569, 0.8923], ["Hf", 0.6609, 0.0662, 0.494], ["Sc", 0.1032, 0.0858, 0.5484], ["Hf", 0.9283, 0.2017, 0.0762], ["Hf", 0.606, 0.3269, 0.0756], ["O", 0.4348, 0.5104, 0.7025], ["O", 0.2866, 0.7867, 0.8632], ["O", 0.0719, 0.9194, 0.4376], ["O", 0.0439, 0.2664, 0.4995], ["O", 0.9806, 0.4114, 0.7839], ["O", 0.5714, 0.2002, 0.1978], ["O", 0.8244, 0.0619, 0.0921], ["Hf", 0.1243, 0.8688, 0.8182], ["O", 0.9448, 0.2562, 0.2362], ["Hf", 0.8082, 0.6125, 0.5488], ["Hf", 0.6408, 0.7657, 0.3799], ["Hf", 0.8777, 0.0091, 0.7322], ["Hf", 0.5714, 0.5589, 0.7968], ["Hf", 0.3341, 0.0909, 0.7388], ["O", 0.5206, 0.7348, 0.7513], ["O", 0.2134, 0.0208, 0.8549], ["O", 0.6758, 0.0598, 0.6763], ["O", 0.9833, 0.6629, 0.5125], ["O", 0.1737, 0.5563, 0.9262], ["Hf", 0.2722, 0.4291, 0.1862], ["Hf", 0.8902, 0.9118, 0.3932], ["O", 0.684, 0.7668, 0.5552], ["O", 0.7781, 0.3103, 0.7407], ["Sc", 0.2016, 0.1498, 0.9875], ["O", 0.9546, 0.7301, 0.1569], ["O", 0.7882, 0.8561, 0.0318], ["O", 0.4818, 0.2165, 0.7136], ["O", 0.0666, 0.0585, 0.0829], ["O", 0.4236, 0.7643, 0.0903], ["Hf", 0.6084, 0.8784, 0.6959], ["O", 0.6188, 0.6729, 0.9437], ["Hf", 0.6431, 0.2093, 0.7975], ["Hf", 0.4532, 0.8062, 0.9156], ["O", 0.4824, 0.1021, 0.3947], ["O", 0.7671, 0.0903, 0.8619], ["O", 0.4648, 0.7898, 0.3636], ["O", 0.8729, 0.4395, 0.5267], ["Hf", 0.2806, 0.6111, 0.7924], ["Hf", 0.7335, 0.5295, 0.2507], ["O", 0.5302, 0.9469, 0.5517], ["O", 0.8689, 0.6137, 0.9257], ["O", 0.6888, 0.496, 0.077], ["O", 0.0504, 0.7783, 0.956], ["Hf", 0.0277, 0.6138, 0.0283], ["O", 0.1276, 0.5673, 0.1687], ["O", 0.3587, 0.287, 0.2769], ["O", 0.2108, 0.3391, 0.0527], ["O", 0.1538, 0.406, 0.334], ["O", 0.528, 0.9807, 0.1087], ["O", 0.7888, 0.2965, 0.0088], ["O", 0.9613, 0.964, 0.2461], ["Hf", 0.9574, 0.9053, 0.0693], ["O", 0.6641, 0.2344, 0.4666], ["Hf", 0.359, 0.3461, 0.6679], ["Hf", 0.5108, 0.5968, 0.0881], ["O", 0.6268, 0.3969, 0.269], ["O", 0.6882, 0.585, 0.4215], ["O", 0.7941, 0.8436, 0.7376], ["Hf", 0.9336, 0.3209, 0.6447], ["O", 0.1752, 0.8455, 0.173], ["O", 0.2467, 0.2248, 0.6066], ["O", 0.2793, 0.0967, 0.1359], ["O", 0.9645, 0.9593, 0.8804], ["O", 0.4045, 0.3566, 0.4935], ["O", 0.2999, 0.7917, 0.537], ["Hf", 0.1238, 0.7741, 0.5438], ["Hf", 0.3149, 0.7602, 0.2475], ["Hf", 0.133, 0.3785, 0.8903], ["O", 0.9768, 0.1482, 0.6815], ["O", 0.8444, 0.0248, 0.5254], ["O", 0.4471, 0.9614, 0.7866], ["O", 0.6299, 0.6716, 0.2185], ["O", 0.2174, 0.4485, 0.7352], ["O", 0.2757, 0.2461, 0.8387], ["O", 0.4522, 0.4239, 0.0845], ["O", 0.7415, 0.5823, 0.7202], ["O", 0.6223, 0.8921, 0.8895], ["O", 0.0455, 0.2268, 0.9357], ["Hf", 0.4326, 0.0845, 0.2177], ["Hf", 0.8275, 0.4372, 0.9013], ["Hf", 0.3774, 0.9288, 0.4706], ["Sc", 0.239, 0.28, 0.4278], ["O", 0.2674, 0.0102, 0.5998], ["O", 0.9754, 0.4405, 0.0085], ["O", 0.0455, 0.9136, 0.6616], ["O", 0.9086, 0.5119, 0.2907], ["O", 0.3255, 0.9456, 0.2994], ["O", 0.8475, 0.7444, 0.3649], ["Hf", 0.1491, 0.0075, 0.243], ["Hf", 0.5286, 0.286, 0.3693], ["O", 0.3679, 0.5857, 0.2177], ["O", 0.7043, 0.9379, 0.3637], ["Hf", 0.6754, 0.0192, 0.0097], ["O", 0.1487, 0.7085, 0.7117], ["Hf", 0.0187, 0.6518, 0.3012], ["Sc", 0.9788, 0.3614, 0.3655], ["O", 0.1747, 0.7037, 0.3676], ["O", 0.5762, 0.1813, 0.9644], ["O", 0.4203, 0.6047, 0.9178], ["O", 0.1839, 0.1184, 0.3824]]}, "run_times": ["r²SCAN and HSE06 on the channel's crystal in our DFT code (8 atoms): 59 s on 16 vCPUs (AMD EPYC).", "melt, quench and vibrations of the glass with PET-MAD, 6 runs (106 atoms): 2,211 to 2,326 s each on 4 vCPUs (AMD EPYC).", "r²SCAN relaxation of the glass in our DFT code, 6 runs (106 atoms): 157 to 809 s each on 16 vCPUs (AMD EPYC, Intel Xeon).", "levels of the glass in our DFT code, once with HSE06 and twice with dielectric-dependent PBE0, 6 runs (106 atoms): 526 to 819 s each on 16 vCPUs (AMD EPYC, Intel Xeon).", "melt and quench of the insulator on the channel with PET-MAD, 10 runs (277 atoms): 789 to 1,779 s each on 16 vCPUs (AMD EPYC, Intel Xeon).", "r²SCAN relaxation of the stack in our DFT code, 10 runs (277 atoms): 700 to 1,486 s each on 16 vCPUs (AMD EPYC, Intel Xeon)."]}